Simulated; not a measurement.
{"step": "AlI* + H* → Al* + HI*", "face": "Al₃Ta(110)", "about": "Part of a network of reactions for the thermal atomic layer deposition of Al3Ta on itself. The slab was cut from the crystal at rev-vdW-DF2's lattice (a = 3.846, c = 8.550 Å), and is 8.1 Å thick, with its lowest 57% of atoms held and Al outermost. In rev-vdW-DF2 it had the lowest surface energy of 23 endings of 9 low-index faces that aren't polar, each in its smallest cell, at chemical potentials midway between those of the film's equilibria with its two neighbouring solids. In rev-vdW-DF2's tests of this slab with Cl, CO and an adatom, a finer k-mesh than the energies' moved an energy of adsorption by up to 0.01 eV (0.7%), a wider cell (where the site was the same) by 0.01 eV (0.6%), and more held layers by 0.04 eV (2.3%), where the percentages are of those energies' mean size.", "method": "Plane-wave PAW DFT in our DFT code. rev-vdW-DF2 made the structures and vibrations, from starts that learned potentials proposed, and r²SCAN+rVV10, optB88-vdW and RPBE are single points on those structures. optB88-vdW is close kin to rev-vdW-DF2, so their agreement shows little, and RPBE has no dispersion, so it binds large fragments too weakly. A star marks what is adsorbed. Each fragment is alone in its cell on a clean face, where a film that grows is crowded and rough. Energies are electronic, with no zero-point energy unless they say so. The slab is Al66Ta18, with its lowest 48 atoms held, in a cell of 1.40 nm² by 25 Å, with a dipole correction. Its k-mesh is 2×2 shifted for structures and 3×3 for energies, which are extrapolated from a Gaussian smearing of 0.2 eV. Each energy had a search for lower electronic states. rev-vdW-DF2's also tested for a magnet, and the other methods have spin only where it found one. Wavenumbers are with the slab held still, so by the reduced mass the stretch of a bond to one of its atoms is too low, by up to about half where that atom is much the lighter. Reactants and products are each at their lowest found, and apart, from runs that aren't among those timed here. Atoms count as bonded within 1.22 times the sum of their covalent radii plus 0.1 Å, and hollows of different stacking aren't told apart.", "search": "The learned potential PET-MAD began 36 scans and 80 guesses with the bonds half made, and refined the lowest. Another learned potential climbed from 32 copies of the lowest tops. DFT tried 2 of the lowest paths, and a lower one may exist. Moves between sites and conformers are taken to be faster than the step. One calculator jumped between all these structures, which is the likely cause of any warning on its trajectory's energy.", "known_errors": ["Against 15 barriers of small molecules on Ru, Rh, Ir and NiAl, derived from measurements (three are those of functionals that match molecular beams, one of them RPBE), the mean absolute error was 0.41 eV (46% of the mean size) in rev-vdW-DF2, 0.50 (55%) in r²SCAN+rVV10, 0.35 (39%) in optB88-vdW and 0.16 (18%) in RPBE. On average rev-vdW-DF2 put the 7 from the gas 0.56 eV (77%) too low, the 5 splittings on the surface 0.29 eV (31%) too low and the 3 recombinations 0.28 eV (22%) too high. In rev-vdW-DF2, 29 differences between them of over 0.2 eV (0.87 on average) were 58% off, and 86% had the right sign. So rev-vdW-DF2 missed our pass mark (0.2 eV and 25%, with differences under 50% off and 85% right in sign). RPBE met it. Trends between faces are barely tested. No measured case had a halogen, a precursor or a large ligand, or was on Mo or a silicide.", "In all 26 whole reactions that were checked against tabulated enthalpies (of metal halides, carbonyls and RuO₄), all four methods put the way from the gaseous precursor to the film too far uphill, by a mean 1.6 to 1.9 eV a molecule (47% to 57% of the mean size). Their spread doesn't show this error, and how it's shared among the steps is unknown.", "A random 162 steps were searched again on PET-MAD alone, about three times as hard and from another seed. In rev-vdW-DF2 its top was over 0.1 eV lower (about 14% of a typical barrier) in 24, and that much higher in 11. Only 10 of the lower ones were converged saddles that lead to the products, and those were at most 0.5 eV lower.", "As a test of the program alone, VASP made r²SCAN+rVV10 single points on the same structures for 1099 steps of smaller fragments without spin. Its barriers differed from our DFT code's by a mean 0.004 eV (0.6% of their mean size), and by at most 0.03."], "outcome": "On the lowest proposed path DFT couldn't converge this step's saddle, so the barrier is only an estimate, which may be too high or too low. The top is no stationary point: DFT relaxed it with its reacting coordinates held where PET-MAD's path was highest, and with springs on any other bond within the adsorbate that was about to part. ", "reaction_energy_eV": {"rev-vdW-DF2": 1.07, "r²SCAN+rVV10": 1.13, "optB88-vdW": 1.12, "RPBE": 0.94, "range": "0.19 eV, 18% of their mean size (0.06 eV without RPBE)", "signs": "agree"}, "in_rev-vdW-DF2": {"apart": {"AlI*": "Al to 4 Al and 1 Ta; I to 1 Al", "H*": "H to 2 Al", "Al*": "Al to 5 Al", "HI*": "no bond to the slab"}, "at_the_top": {"bonds_to_the_slab_Å": {"Al1–Al(s)": [2.67, 2.84, 2.85, 2.85, 2.86]}, "own_bonds_Å": {"I2–H3": 1.62}, "bader_charge_e": -0.09, "bader_charges_e": {"Al1": 0.02, "I2": -0.03, "H3": -0.07}, "work_function_eV": {"clean": 4.01, "with_it": 4.13}, "largest_move_of_a_slab_atom_Å": 0.25, "wavenumbers_cm-1": "358i 280i 13 23 41 92 201 202 2033", "structure_Å": "Al1 0.00 0.00 1.37; I2 -4.45 0.67 3.15; H3 -3.98 0.07 1.72; Al(s) -0.02 0.00 -1.30; Al(s) -1.36 -2.13 0.05; Al(s) 1.33 2.14 0.05; Al(s) 1.33 -2.14 0.05; Al(s) -1.36 2.14 0.05"}}, "notes_on_the_results": {"doubts": ["AlI* moves an atom of the slab by 0.86 Å, so it doesn't simply lie on the face as that was cut."]}, "run_times": ["a search for a fragment's poses with the learned potential PET-MAD (86 atoms): 108 s on 16 vCPUs (AMD EPYC).", "a search for a step's saddles with the learned potential PET-MAD (87 atoms): 2,955 s on 16 vCPUs (AMD EPYC).", "rev-vdW-DF2 search for a saddle and its ends in our DFT code, with the learned potential PET-MAD choosing the steps (87 atoms): 863 s on 16 vCPUs (AMD EPYC).", "rev-vdW-DF2 relaxation of a slab in our DFT code (84 atoms): 35 s on 16 vCPUs (AMD EPYC).", "rev-vdW-DF2 single point on a slab in our DFT code, with a search for lower electronic states, 3 runs (84 to 87 atoms): 18 to 308 s each on 16 vCPUs (AMD EPYC, Intel Xeon).", "r²SCAN+rVV10 single point on a slab in our DFT code, with a search for lower electronic states, 2 runs (84 to 87 atoms): 126 to 326 s each on 16 vCPUs (AMD EPYC, Intel Xeon).", "optB88-vdW single point on a slab in our DFT code, with a search for lower electronic states, 2 runs (84 to 87 atoms): 29 to 104 s each on 16 vCPUs (AMD EPYC).", "RPBE single point on a slab in our DFT code, with a search for lower electronic states, 2 runs (84 to 87 atoms): 28 to 35 s each on 16 vCPUs (AMD EPYC).", "searches for saddles and their ends with a learned potential, and not DFT (87 atoms): 38 s on one shared H100.", "rev-vdW-DF2 force constants of an adsorbate by finite differences in our DFT code (87 atoms): 259 s on 16 vCPUs (AMD EPYC)."]}